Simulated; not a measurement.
{"series": "Ta(CH3)3Cl2* → Ta(CH3)2Cl2* + CH3*, on the clean faces of conductors", "what_changes": "the face", "about": "These values are gathered from the members' own records, and the series may have further members that aren't given here. A pair of members is compared in the methods that have both. The methods disagree on it if two put it in opposite orders, each by more than any stated margin, and it's otherwise too close to tell if one is within that margin. Signs are counted likewise. A percentage is null where the mean size is within the margin. Agreement between methods doesn't show that they're right.", "quantities": [{"quantity": "the reaction's energy, in eV", "methods_and_checks": ["Plane-wave PAW DFT. rev-vdW-DF2 made the structures and vibrations, from starts that learned potentials proposed, and r²SCAN+rVV10, optB88-vdW and RPBE are single points on those structures. optB88-vdW is close kin to rev-vdW-DF2, so their agreement shows little, and RPBE has no dispersion, so it binds large fragments too weakly. A star marks what is adsorbed. Each fragment is alone in its cell on a clean face, where a film that grows is crowded and rough. Energies are electronic, with no zero-point energy unless they say so. Against 9 binding energies of H, O and small molecules on Ru, Rh and Ir, derived from measurements, the mean absolute error was 0.33 eV (29% of the mean size) in rev-vdW-DF2, 0.49 (43%) in r²SCAN+rVV10, 0.33 (29%) in optB88-vdW and 0.29 (25%) in RPBE. In rev-vdW-DF2, all of them were too strong. RPBE's error is mostly that of NH₃ and two alkanes, which it binds too weakly or not at all. In rev-vdW-DF2, 7 differences between them of over 0.2 eV (0.61 on average) were 25% off, and 100% had the right sign. So rev-vdW-DF2 missed our pass mark (0.2 eV and 25%, with differences under 50% off and 85% right in sign). Trends between faces are barely tested. No measured case had a halogen, a precursor or a large ligand, or was on Mo or a compound. In all 26 whole reactions that were checked against tabulated enthalpies (of metal halides, carbonyls and RuO₄), all four methods put the way from the gaseous precursor to the film too far uphill, by a mean 1.6 to 1.9 eV a molecule (47% to 57% of the mean size). Their spread doesn't show this error, and how it's shared among the steps is unknown."], "members": [{"member": "Al₃Ta(110)", "note": "Ta(CH3)3Cl2* is taken as it lands from the gas, with no full bond from its Ta to the slab. A form with one may be much lower, and may be the one in which it lands on another face. ", "rev-vdW-DF2": -1.88, "r²SCAN+rVV10": -1.87, "optB88-vdW": -1.75, "RPBE": -1.17}, {"member": "TaSi₂(10-12)", "note": "Ta(CH3)2Cl2* moves an atom of the slab by 0.94 Å, so it doesn't simply lie on the face as that was cut.", "rev-vdW-DF2": -0.87, "r²SCAN+rVV10": -1.14, "optB88-vdW": -0.85, "RPBE": -1.2}, {"member": "ε-TaN(10-11)", "rev-vdW-DF2": -1.11, "r²SCAN+rVV10": -1.2, "optB88-vdW": -1.08, "RPBE": -1.01}], "agreement": {"margin": 0.05, "all methods but RPBE": {"on_each_member's_sign": {"agree": 3, "disagree": 0}, "on_each_pair's_order": {"agree": 3, "disagree": 0}}, "all methods": {"on_each_member's_sign": {"agree": 3, "disagree": 0}, "on_each_pair's_order": {"agree": 1, "disagree": 1, "too_close_to_tell": 1}}, "r²SCAN+rVV10 against rev-vdW-DF2": {"on_each_member's_sign": {"agree": 3, "disagree": 0}, "on_each_pair's_order": {"agree": 3, "disagree": 0}, "mean_difference": -0.117, "mean_absolute_difference_as_percent_of_the_mean_size": 9.6, "mean_absolute_difference_in_changes_between_members_as_percent_of_their_mean_size": 27.7}, "optB88-vdW against rev-vdW-DF2": {"on_each_member's_sign": {"agree": 3, "disagree": 0}, "on_each_pair's_order": {"agree": 3, "disagree": 0}, "mean_difference": 0.06, "mean_absolute_difference_as_percent_of_the_mean_size": 4.7, "mean_absolute_difference_in_changes_between_members_as_percent_of_their_mean_size": 10.9}, "RPBE against rev-vdW-DF2": {"on_each_member's_sign": {"agree": 3, "disagree": 0}, "on_each_pair's_order": {"agree": 1, "disagree": 1, "too_close_to_tell": 1}, "mean_difference": 0.16, "mean_absolute_difference_as_percent_of_the_mean_size": 29.5, "mean_absolute_difference_in_changes_between_members_as_percent_of_their_mean_size": 103.0}}}, {"quantity": "the barrier, as the rise from the reactants to the highest of them, the top and the products, in eV", "methods_and_checks": ["Plane-wave PAW DFT. rev-vdW-DF2 made the structures and vibrations, from starts that learned potentials proposed, and r²SCAN+rVV10, optB88-vdW and RPBE are single points on those structures. optB88-vdW is close kin to rev-vdW-DF2, so their agreement shows little, and RPBE has no dispersion, so it binds large fragments too weakly. A star marks what is adsorbed. Each fragment is alone in its cell on a clean face, where a film that grows is crowded and rough. Energies are electronic, with no zero-point energy unless they say so. Against 15 barriers of small molecules on Ru, Rh, Ir and NiAl, derived from measurements (three are those of functionals that match molecular beams, one of them RPBE), the mean absolute error was 0.41 eV (46% of the mean size) in rev-vdW-DF2, 0.50 (55%) in r²SCAN+rVV10, 0.35 (39%) in optB88-vdW and 0.16 (18%) in RPBE. On average rev-vdW-DF2 put the 7 from the gas 0.56 eV (77%) too low, the 5 splittings on the surface 0.29 eV (31%) too low and the 3 recombinations 0.28 eV (22%) too high. In rev-vdW-DF2, 29 differences between them of over 0.2 eV (0.87 on average) were 58% off, and 86% had the right sign. So rev-vdW-DF2 missed our pass mark (0.2 eV and 25%, with differences under 50% off and 85% right in sign). RPBE met it. Trends between faces are barely tested. No measured case had a halogen, a precursor or a large ligand, or was on Mo or a silicide. In all 26 whole reactions that were checked against tabulated enthalpies (of metal halides, carbonyls and RuO₄), all four methods put the way from the gaseous precursor to the film too far uphill, by a mean 1.6 to 1.9 eV a molecule (47% to 57% of the mean size). Their spread doesn't show this error, and how it's shared among the steps is unknown."], "members": [{"member": "Al₃Ta(110)", "note": "The reactants are still whole on both sides of this saddle, so it only changes how they're bound. Ta(CH3)3Cl2* is taken as it lands from the gas, with no full bond from its Ta to the slab. A form with one may be much lower, and may be the one in which it lands on another face. ", "rev-vdW-DF2": 0.34, "r²SCAN+rVV10": 0.39, "optB88-vdW": 0.38, "RPBE": 0.87}, {"member": "TaSi₂(10-12)", "note": "Ta(CH3)2Cl2* moves an atom of the slab by 0.94 Å, so it doesn't simply lie on the face as that was cut.", "rev-vdW-DF2": 0.3, "r²SCAN+rVV10": 0.32, "optB88-vdW": 0.29, "RPBE": 0.31}, {"member": "ε-TaN(10-11)", "note": "Further bonds part past its top. On PET-MAD the molecule broke as it landed in 36 of 112 tries, so it probably also has a faster way to split than this one.", "rev-vdW-DF2": 0.09, "r²SCAN+rVV10": 0.03, "optB88-vdW": 0.02, "RPBE": 0.0}], "agreement": {"margin": 0.05, "all methods but RPBE": {"on_each_member's_sign": {"agree": 2, "disagree": 0, "too_close_to_tell": 1}, "on_each_pair's_order": {"agree": 2, "disagree": 0, "too_close_to_tell": 1}}, "all methods": {"on_each_member's_sign": {"agree": 2, "disagree": 0, "too_close_to_tell": 1}, "on_each_pair's_order": {"agree": 2, "disagree": 0, "too_close_to_tell": 1}}, "r²SCAN+rVV10 against rev-vdW-DF2": {"on_each_member's_sign": {"agree": 2, "disagree": 0, "too_close_to_tell": 1}, "on_each_pair's_order": {"agree": 2, "disagree": 0, "too_close_to_tell": 1}, "mean_difference": 0.00333, "mean_absolute_difference_as_percent_of_the_mean_size": 17.8, "mean_absolute_difference_in_changes_between_members_as_percent_of_their_mean_size": 44.0}, "optB88-vdW against rev-vdW-DF2": {"on_each_member's_sign": {"agree": 2, "disagree": 0, "too_close_to_tell": 1}, "on_each_pair's_order": {"agree": 2, "disagree": 0, "too_close_to_tell": 1}, "mean_difference": -0.0133, "mean_absolute_difference_as_percent_of_the_mean_size": 16.4, "mean_absolute_difference_in_changes_between_members_as_percent_of_their_mean_size": 44.0}, "RPBE against rev-vdW-DF2": {"on_each_member's_sign": {"agree": 2, "disagree": 0, "too_close_to_tell": 1}, "on_each_pair's_order": {"agree": 2, "disagree": 0, "too_close_to_tell": 1}, "mean_difference": 0.15, "mean_absolute_difference_as_percent_of_the_mean_size": 86.3, "mean_absolute_difference_in_changes_between_members_as_percent_of_their_mean_size": 248.0}}}]}